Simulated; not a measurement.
{"formula": "Na2CdTiO4", "space_group": "I-4", "property": "relaxed structure and formation energy", "method": {"name": "r²SCAN", "program": "dft", "known_error": "On oxides and halides in our tests, it missed measured formation enthalpies by 0.07 eV per atom and volumes by 1% on average. Its competing phases and elements may have used any of our builds. Put on one zero, their energies agreed within 0.13 meV per atom in nine of ten, but about one magnetic run in fifty ended in another state."}, "notes": ["A learned potential took the relaxation's first steps, and DFT finished it. No distortion of lower symmetry was looked for, except any that an order of spins or orbitals brings, so the crystal may be unstable against one.", "The hull is built from a list of measured and predicted phases of these elements, in the same method. Most of those were relaxed by a learned potential and then loosely by DFT, which in a few left the potential's cell as it was.", "In our tests the cohesive energies of 22 transition metals missed by 0.4 eV per atom on average, and a compound carries its elements' errors in proportion.", "A label such as Na1 counts that element's sites, in the structure's order.", "The formation energy is relative to bcc Na, hcp Cd, ω-Ti (lower in r²SCAN than its usual form) and O₂ molecules.", "Our list of phases has no other structure of this formula, so none was compared.", "In a wide-gap oxide of Ti, V, Nb, Ta, Mo or W, the gap in r²SCAN is typically 0 to 15% below the measured edge of absorption, by our tests."], "values": {"formation_energy_eV_per_atom": -2.258, "energy_above_hull_meV_per_atom": 54, "cohesive_energy_eV_per_atom": 4.67, "band_gap_eV": 3.29, "gap_is_direct": false, "least_direct_gap_eV": 3.79, "density_g_per_cm3": 3.75, "volume_Å3_per_atom": 14.98, "magnetic_order": "none", "dimensions_of_bonding": 3, "is_polar": false, "nearest_neighbours_Å": {"Ti–O": 1.83, "Cd–O": 2.18, "Na–O": 2.28}, "neighbours": {"Na1": "4 O at 2.28 Å [NaO₄ tetrahedron]", "Na2": "4 O at 2.34 Å [NaO₄, with angles of 101 and 128°]", "Cd": "4 O at 2.18 Å [CdO₄ tetrahedron]", "Ti": "4 O at 1.83 Å [TiO₄ tetrahedron]", "O": "1 Ti at 1.83 Å, 1 Cd at 2.18 Å and 2 Na at 2.28 and 2.34 Å"}, "shortest_distances_of_other_pairs_Å": {"Na–Na": 3.44, "Na–Cd": 3.44, "Na–Ti": 3.44, "Cd–Ti": 3.44}, "lowest_mixture_of_other_formulas": [{"formula": "Na2TiO3", "space_group": "C2/c", "share_of_atoms": 0.75, "formation_energy_eV_per_atom": -2.663, "structure_is_from": "Alexandria"}, {"formula": "CdO", "space_group": "Fm-3m", "share_of_atoms": 0.25, "formation_energy_eV_per_atom": -1.257, "structure_is_from": "the Materials Project"}], "energy_above_that_mixture_meV_per_atom": 54}, "structure": {"cell": {"a": 5.097, "c": 9.227}, "sites": [["Na", "2a", 0, 0, 0], ["Na", "2c", 0, 0.5, 0.25], ["Cd", "2b", 0, 0, 0.5], ["Ti", "2d", 0, 0.5, 0.75], ["O", "8g", 0.2005, 0.2823, 0.6386]], "relaxed_in": "r²SCAN", "before_relaxation": {"source": "a calculated one from the Alexandria database", "space_group": "I-4", "cell": {"a": 5.161, "c": 9.377}, "sites": [["Na", "2a", 0, 0, 0], ["Na", "2c", 0, 0.5, 0.25], ["Cd", "2b", 0, 0, 0.5], ["Ti", "2d", 0, 0.5, 0.75], ["O", "8g", 0.1992, 0.2829, 0.639]]}}, "notes_on_the_results": {"notes": ["Through its 4 O, each Na shares corners with 4 Na (Na–O–Na 96°), 4 Cd and 4 Ti. Through its 4 O, Cd shares corners with 8 Na and 4 Ti. Through its 4 O, Ti shares corners with 8 Na and 4 Cd.", "No moments survive from a start with parallel spins.", "The band gap is indirect, from the zone-boundary point k = (0.5, 0.5, 0) to Γ. The least direct gap lies at Γ. Here k is in the reciprocal axes of the conventional cell."]}, "run_times": {"relaxation_and_ground_state": ["The learned potential PET-MAD, first guess at the structure, which DFT may not use (8 atoms): 11 s on 4 vCPUs (AMD EPYC).", "r²SCAN single point, 2 runs (8 atoms): 7 s (300 k-points) and 9 s (75 k-points, spin-polarised) on 4 vCPUs (AMD EPYC).", "r²SCAN relaxation (8 atoms, 75 k-points, 5 steps): 10 s on 4 vCPUs (AMD EPYC).", "r²SCAN single point with band energies, 2 runs (8 atoms, 75 k-points): 3 s (bands at 8 k-points) and 9 s (bands at 81 k-points) on 4 vCPUs (AMD EPYC).", "Together these used 3.3 vCPU-minutes."]}}